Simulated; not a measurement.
{"formula": "Ti2Ni2InSb", "space_group": "I-42d", "property": "spin–orbit splittings at the band edges", "method": {"name": "r²SCAN with spin–orbit coupling", "program": "dft", "known_error": "In our tests on 11 semiconductors with no atom heavier than tellurium, r²SCAN's split-off energies were typically 5% under the measured ones (in Carrier and Wei, arXiv:cond-mat/0403409), while its gaps are usually too narrow, and its spin splittings have had only one test against measurement (Sakano et al., arXiv:1205.3005)."}, "notes": ["The bands, and so the gap, were made self-consistent with spin–orbit coupling, with no atom moved.", "The remaining notes are on the crystal's structure and ground state.", "In an intermetallic compound, boride, carbide or silicide of a transition metal, the gap in r²SCAN can be too wide as well as too narrow."], "values": {"r²SCAN_gap_without_the_coupling_eV": 0.53, "r²SCAN_gap_with_the_coupling_eV": 0.53, "valence_top_at": "Γ", "conduction_bottom_at": "Γ", "valence_spin_splitting_meV": 0, "valence_spin_splitting_coefficient_α_eV_Å": "under 0.05", "conduction_spin_splitting_meV": 8, "conduction_spin_splitting_coefficient_α_eV_Å": 0.18}, "structure": {"cell": {"a": 5.901, "c": 11.818}, "sites": [["Ti", "8c", 0, 0, 0.2461], ["Ni", "8d", 0.2599, 0.25, 0.125], ["In", "4a", 0, 0, 0], ["Sb", "4b", 0, 0, 0.5]], "relaxed_in": "r²SCAN", "starting_structure": "a calculated one from the Open Quantum Materials Database"}, "ground_state": {"method": "r²SCAN", "program": "dft", "energy_above_hull_meV_per_atom": 0, "magnetic_order": "none"}, "notes_on_the_results": {"notes": ["Without the coupling, the valence edge at Γ has three levels within 6.9 meV. With it, the second pair of levels there lies 4.0 meV lower than the first, and the third 25 meV lower. The closest fit to one threefold level has a split-off energy of 22 meV. That doesn't count as a value, since unrelated levels can fit so small an energy by chance.", "Without the coupling, the conduction edge isn't a threefold level that lies clear of the other bands, so it gets no split-off energy.", "Spins at the valence edge: the band's two branches lie within 1 meV of each other. Near Γ they have no splitting that is linear in k, or one with a coefficient under 0.05 eV Å.", "Spins at the conduction edge: the band's two branches lie 7.8 meV apart. The edge lies 0.025 Å⁻¹ from Γ, where time reversal makes them meet, and under 1 meV lower than the band there. Near Γ they part by 2αk, with a linear coefficient α of 0.18 eV Å across [0 0 1] and next to nothing along it. The spins turn the opposite way to k as k goes round the point, in Dresselhaus's pattern. Their component along any one axis makes up at most 50% of their squared length, with each direction of k weighted by its splitting squared. Rashba's pattern makes up 0% of the spins' squared length, with the same weights.", "The remaining notes are on the crystal's structure and ground state.", "An estimate puts this formula's other structure higher. It rests on a stored DFT result in the DFT code's r²SCAN."]}, "run_times": {"this_property": ["r²SCAN+SOC single point with band energies (12 atoms, 75 k-points, with a search for the band edges over many further k-points): 39 s on 16 vCPUs (AMD EPYC)."]}}